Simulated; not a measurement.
{"formula": "HgSn2I4", "space_group": "R-3m", "property": "refractive index and optical absorption", "method": {"name": "r²SCAN+rVV10 by independent particles, moved to HSE06's gap, without excitons, local fields, phonons or spin–orbit coupling", "program": "dft", "known_error": "In our tests on 54 crystals with direct gaps over 1.2 eV, it missed the refractive index measured below the gap by 3% on average, while Abbe numbers were about a quarter too high, and absorption near the edge was often only half the measured."}, "notes": ["Local fields would lower the index and the absorption most for light polarised perpendicular to its layers. In our tests on four layered semiconductors, that index less the one within the layers was 0.2 to 0.6 too high, so a large birefringence may be half the real one, and a small one many times too small or of the wrong sign. If p, d or f levels of Hg and I form a band edge, spin–orbit coupling mixes them, which can brighten a weak or forbidden transition, though not one that parity forbids, and can shrink the spread between polarisations.", "The onsets share the error of HSE06's gap. In our tests on 31 oxides and halides of Zn, Cd, Ga, In, Ge, Sn or Sb, HSE06's gap was nearly always narrower than the measured one, by 0.55 eV on average.", "Coordinates of k are in the reciprocal axes of the conventional cell.", "The remaining notes are on the crystal's structure and ground state.", "The gap of a halide in r²SCAN+rVV10 is typically 25 to 35% too narrow, by our tests.", "With spin–orbit coupling a gap in r²SCAN+rVV10 is usually too narrow, so it needn't be nearer the real one than the gap without."], "caution": "Some of these results are doubtful; see the notes after them.", "values": {"refractive_index_at_long_wavelengths": 2.66, "electronic_permittivity": 7.07, "refractive_index_at_589_nm": 3.02, "refractive_index_at_589_nm_by_polarisation": {"across c": 3.0, "along c": 3.06}, "birefringence_at_long_wavelengths": 0.011, "birefringence_at_589_nm": 0.055, "abbe_number": null, "onset_of_direct_absorption_at_1_per_μm_eV": 2.4, "onset_above_band_gap_eV": 0.33, "onset_of_direct_absorption_at_10_per_μm_eV": 2.89, "direct_absorption_at_589_nm_per_μm": 0.25, "efficiency_of_an_ideal_solar_cell_0.5_μm_thick_by_direct_absorption_percent": 14.6}, "structure": {"cell": {"a": 4.444, "c": 49.647}, "sites": [["Hg", "3a", 0, 0, 0], ["Sn", "6c", 0, 0, 0.4288], ["I", "6c", 0, 0, 0.1333], ["I", "6c", 0, 0, 0.2757]], "relaxed_in": "r²SCAN+rVV10", "starting_structure": "a calculated one from the Alexandria database"}, "ground_state": {"method": "r²SCAN+rVV10", "program": "dft", "energy_above_hull_meV_per_atom": 55, "magnetic_order": "none"}, "notes_on_the_results": {"notes": ["Every transition is moved up by 0.29 eV, which makes the least direct gap 2.07 eV, as in HSE06. That is also its band gap.", "The transition across r²SCAN+rVV10's least direct gap, at the zone-boundary point k = (0, 0, 1.5), is weak: its Kane energy 2|p|²/m is 0.91 eV, as a mean over polarisations (0.00 across c and 2.7 along c). The first transition at that point whose mean Kane energy is 1 eV or more lies 0.78 eV higher.", "Direct absorption that is under 1 per μm, but can still matter in a thick piece, begins at the least direct gap of 2.07 eV.", "Some polarisation reaches 1 per μm at 2.14 eV, and at 2.56 eV all of them do, a spread of 0.43 eV. By axis, it is first reached at 2.56 eV across c and 2.14 eV along c.", "Up to 9 eV, the mean ε₂, smoothed by 0.1 eV, has peaks of 14 at 3.8 eV and 4.6 at 8.4 eV.", "Light of 589 nm lies above the direct gap, so the index there is the real part of a complex one, which we haven't tested and which can change fast with the wavelength. The mean index rises by 0.3774 from 656 to 486 nm, for an Abbe number of 5.4, which doesn't count, since the crystal absorbs at or near those wavelengths.", "Sunlight (AM1.5G) offers 13.1 mA/cm² above the band gap of 2.07 eV, of which a film 500 nm thick on a mirror, with no reflection at its front, absorbs 9.0. With only the radiative loss of a perfect absorber with that gap, a film's efficiency would be 14.6%.", "Spin–orbit coupling, which is left out, narrows the least direct gap by 0.18 eV, and may move the onsets by as much. The absorption at 589 nm could then be much stronger."]}, "run_times": {"this_property": ["HSE06 single point with band energies (7 atoms, 49 k-points, bands at 3 k-points): 30 s on 16 vCPUs (Intel Xeon).", "r²SCAN+rVV10 single point with independent-particle optics (7 atoms, 100 k-points, 106 bands, k·p interpolation between the k-points): 52 s on 4 vCPUs (Intel Xeon).", "r²SCAN+rVV10 single point with independent-particle optics (7 atoms, 100 k-points, 1 k-point for the optics, 16 empty bands): 33 s on 4 vCPUs (Intel Xeon).", "Together these used 14 vCPU-minutes."]}}